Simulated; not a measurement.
{"subject": "Segregation of B in place of Si to the metastable form of the coincidence interface of Si-terminated NiSi2(111) with N-terminated TiN(111)", "series": ["Guests in place of Si at the metastable form of the coincidence interface of Si-terminated NiSi2(111) with N-terminated TiN(111), in which the guest changes", "B in place of Si at the interfaces of NiSi2 (fluorite), in which the other material or the faces that meet changes"], "method": "Plane-wave PAW r²SCAN, at a cutoff of 510 eV, with no spin–orbit coupling, zero-point energy or entropy. The periodic cell has 192 sites and one guest for every 0.88 nm² of the interface, 10.1 Å from its images. Its size is fixed, and its second interface, whose atoms are held, is 16.1 Å away across the NiSi2. The learned potential PET-MAD proposed forms at the interface from 85 starts. r²SCAN relaxed 9 of those forms, mostly the likeliest to be lowest. The perfect crystal, in a cell of 96 sites, was searched likewise. Throughout, the perfect crystal included, the guest replaces one Si atom. It may prefer another sort of site, which isn't compared here. A guest beside a vacancy wasn't tried, and a large one may lie lower there. Nor was it tried on the sites of the TiN or inside that, where it may lie lower. Relaxations ran to 0.015 eV/Å, looser than the program's default, on 4 k-points with a Gaussian smearing of 0.25 eV. Each energy is a single point on 27 k-points, at a smearing of 0.15 eV, with a search for lower electronic states, extrapolated to no smearing. In those the program solves a few k-points and interpolates to the rest, which isn't its default, and the search's trials take a coarser mesh. The other cells' meshes are about as dense. The other methods are such single points on r²SCAN's lowest structures, scaled to their own volume of NiSi2: PBEsol (480 eV, lengths × 1.0007) and RPBE (480 eV, lengths × 1.0174). Neighbours are an element's atoms up to 1.25 times as far as its nearest. A segregation energy is a form's energy less that of the guest's lowest form in the perfect crystal, so a negative one means that the interface binds it. Whether the guest would dissolve or precipitate isn't tested.", "known_errors": "In our tests on 6 cases at interfaces, twice the area moved the lowest segregation energy by 0.04 eV on average (8% of the mean size, and at most 0.11 eV), and the change in the work of separation by 0.07 eV on average (8% of the mean size, and at most 0.18 eV). Harder searches on other potentials found a form over 0.05 eV lower, in the bulk or at the interface, in none of 20 random cases, and on the faces in 4 of 20. None of those tests had a compound wire or SiO2. ", "lab_check": "Too few measurements could be compared to pass or fail our segregation energies at interfaces. Against the only one, a loosely measured enthalpy at Al's interface with Al₂O₃, r²SCAN bound the guest too weakly, by 57% of the measured size.", "clean_interface": {"method": "r²SCAN", "surface_cells_of_wire_and_partner": [7, 12], "angle_between_their_shortest_lattice_vectors_deg": 10.9, "wire_strain_percent": 0, "partner_principal_strains_percent": [-2.8, -2.8], "wire_thickness_A": 16.1, "partner_thickness_A": 8.8, "wire_atoms_in_a_full_layer": 21, "wire_atoms_added_at_the_interface": 3, "wires_outer_layers": [{"atoms": 4, "spacing_from_the_partners_first_layer_A": 0.84}, {"atoms": 20, "spacing_from_the_partners_first_layer_A": 2.89}], "pairs_across_the_interface": {"Ni-N": {"shortest_A": 2.85}, "Ni-Ti": {"shortest_A": 3.93}, "Si-N": {"shortest_A": 1.74, "within_2.18_A": {"pairs_per_nm2": 18.2, "mean_A": 1.81}}, "Si-Ti": {"shortest_A": 2.69, "within_3.25_A": {"pairs_per_nm2": 15.9, "mean_A": 2.83}}}, "a_layer_of_the_wire": "It has 3 planes, over which its values are means. The outermost plane is 1.34 Å from the partner's first layer.", "parted_face": "The faces keep the interface's own arrangement or number of atoms, so they aren't both perfect.", "work_of_adhesion_against_a_perfect_face_J_m2": 2.2, "work_of_parting_one_layer_within_the_wire_J_m2": 2.13, "found_by": "learned potentials' searches over translations and the number of the wire's formula units, with the lowest forms relaxed in r²SCAN. The orientation and termination were chosen, and the interface was kept sharp."}, "doubts": ["Some of these results are doubtful; see the notes after them."], "in_the_perfect_crystal": [{"form": "in place of Si", "r²SCAN": {"site_without_the_guest": {"neighbours": "4 Ni at a mean 2.33 Å and 6 Si at a mean 2.69 Å", "Voronoi_volume_A3": 14.0}, "guest_to_neighbours_A": {"Ni": [2.27, 2.27, 2.27, 2.27], "Si": [2.63, 2.63, 2.64, 2.64, 2.64, 2.64]}, "guest_Voronoi_volume_A3": 13.1, "largest_move_of_the_host_A": 0.06, "guest_Bader_charge_e": -0.14}}], "at_the_interface": [{"form": "off its site, 0.3 Å from the plane, with one Si site left empty 2.5 Å away", "such_places_per_nm2": 1.14, "r²SCAN": {"site_without_the_guest": {"neighbours": "3 Ni at a mean 2.24 Å, 5 Si at a mean 2.52 Å and 3 N at a mean 3.13 Å", "Voronoi_volume_A3": 13.4}, "guest_off_that_site_A": 2.48, "guest_to_neighbours_A": {"N": [1.49, 1.53], "Ni": [1.97]}, "guest_Voronoi_volume_A3": 9.2, "largest_move_of_the_host_A": 0.34, "guest_Bader_charge_e": 1.43, "segregation_energy_eV": -1.33}}, {"form": "in place of Si, 0.6 Å from the plane", "such_places_per_nm2": 1.14, "r²SCAN": {"site_without_the_guest": {"neighbours": "1 N at a mean 1.81 Å and 3 Ni at a mean 2.42 Å", "Voronoi_volume_A3": 13.8}, "guest_off_that_site_A": 1.12, "guest_to_neighbours_A": {"N": [1.33], "Ni": [1.82]}, "guest_Voronoi_volume_A3": 13.5, "largest_move_of_the_host_A": 0.43, "guest_Bader_charge_e": 1.12, "segregation_energy_eV": -0.74}}, {"form": "in place of Si, on the plane (the tightest site)", "such_places_per_nm2": 1.14, "r²SCAN": {"site_without_the_guest": {"neighbours": "3 N at a mean 1.80 Å, 1 Ni at a mean 2.25 Å and 3 Si at a mean 2.75 Å", "Voronoi_volume_A3": 9.8}, "guest_off_that_site_A": 0.79, "guest_to_neighbours_A": {"N": [1.43, 1.51]}, "guest_Voronoi_volume_A3": 8.8, "largest_move_of_the_host_A": 0.16, "guest_Bader_charge_e": 1.02, "segregation_energy_eV": -0.7}}, {"form": "in place of Si, on the plane", "such_places_per_nm2": 1.14, "r²SCAN": {"site_without_the_guest": {"neighbours": "3 N at a mean 1.81 Å and 2 Ni at a mean 2.37 Å", "Voronoi_volume_A3": 10.2}, "guest_off_that_site_A": 0.61, "guest_to_neighbours_A": {"N": [1.45, 1.58], "Ni": [2.0, 2.31]}, "guest_Voronoi_volume_A3": 8.7, "largest_move_of_the_host_A": 0.39, "guest_Bader_charge_e": 1.42, "segregation_energy_eV": -0.65}}, {"form": "in place of Si, 0.6 Å from the plane", "such_places_per_nm2": 1.14, "r²SCAN": {"site_without_the_guest": {"neighbours": "1 N at a mean 1.79 Å and 3 Ni at a mean 2.41 Å", "Voronoi_volume_A3": 14.0}, "guest_off_that_site_A": 1.2, "guest_to_neighbours_A": {"N": [1.33], "Ni": [1.83]}, "guest_Voronoi_volume_A3": 13.9, "largest_move_of_the_host_A": 0.26, "guest_Bader_charge_e": 1.13, "segregation_energy_eV": -0.48}}, {"form": "in place of Si, 0.2 Å from the plane", "such_places_per_nm2": 1.14, "r²SCAN": {"site_without_the_guest": {"neighbours": "3 N at a mean 1.83 Å and 1 Ni at a mean 2.29 Å", "Voronoi_volume_A3": 11.6}, "guest_off_that_site_A": 0.59, "guest_to_neighbours_A": {"N": [1.45, 1.52, 1.53]}, "guest_Voronoi_volume_A3": 9.0, "largest_move_of_the_host_A": 0.28, "guest_Bader_charge_e": 2.11, "segregation_energy_eV": -0.45}}, {"form": "off its site, 2.1 Å from the plane, with one Si site (the roomiest) left empty 2.3 Å away", "such_places_per_nm2": 1.14, "r²SCAN": {"site_without_the_guest": {"neighbours": "4 Ni at a mean 2.34 Å and 5 Si at a mean 2.74 Å", "Voronoi_volume_A3": 15.1}, "guest_off_that_site_A": 2.31, "guest_to_neighbours_A": {"Si": [1.99, 2.24, 2.31], "Ni": [2.03, 2.13, 2.13]}, "guest_Voronoi_volume_A3": 11.3, "largest_move_of_the_host_A": 0.51, "guest_Bader_charge_e": -0.89, "segregation_energy_eV": 0.23}}], "lowest_form": {"segregation_energy_eV": {"r²SCAN": -1.33, "PBEsol": -1.48, "RPBE": -1.34}, "agreement": "The methods agree on the sign. In r²SCAN, PBEsol and RPBE the interface binds the guest. They span 0.15 eV, or 10% of the largest."}, "cohesion": {"method": "The cell is parted between its two materials by 13 Å of vacuum, with a dipole correction, and relaxed. The change in the work of separation is the guest's energy on the faces less that in its lowest form at the interface (Rice and Wang's measure), so a positive one strengthens it and a negative one embrittles it. This is ideal brittle parting, with no plasticity, and it matters only as far as the guest gathers there. r²SCAN relaxed 4 of the potential's forms on the faces. The two materials stay joined at the cell's second interface.", "lab_check": "This sort missed its lab check, of the sign of a guest's effect on adhesion. With the guest in the lowest form that counted on either face, r²SCAN (in some cases r²SCAN+rVV10) had the right sign in 12 of 13 cases where it lowers a measured adhesion, and in 6 of 11 where it raises one (3 of 11 before we found values on oxides' faces unsound, and stopped counting them). With the guest kept on the wire's face those were 9 of 13 and 9 of 11. Most of the measurements are loose, and a bare face can be far more reactive than a real one.", "doubts": ["Some of these results are doubtful; see the notes after them."], "with_the_guest_on_the_face_of_the_wire": {"form": "0.8 Å beneath the outermost plane of the face of NiSi2, though open to the vacuum, with one Si site left empty 2.8 Å away", "r²SCAN": {"site_without_the_guest": {"neighbours": "4 Ni at a mean 2.63 Å and 3 Si at a mean 2.49 Å"}, "guest_off_that_site_A": 2.84, "guest_to_neighbours_A": {"Ni": [1.95, 1.99], "Si": [2.02, 2.04, 2.33]}, "largest_move_of_the_host_A": 1.21, "guest_Bader_charge_e": -1.06, "change_in_work_function_eV": 0.21, "segregation_energy_eV": -0.45}, "change_in_work_of_separation_eV_per_guest": {"r²SCAN": 0.88, "PBEsol": 1.16, "RPBE": 0.89}}, "with_the_guest_on_the_face_of_the_other_material": {"form": "0.4 Å beyond the outermost plane of the face of TiN, with one Si site left empty on the other face", "r²SCAN": {"site_without_the_guest": {"neighbours": "3 Ni at a mean 2.35 Å and 4 Si at a mean 2.63 Å"}, "guest_to_neighbours_A": {"N": [1.48, 1.48, 1.48]}, "largest_move_of_the_host_A": 0.29, "guest_Bader_charge_e": 2.21, "change_in_work_function_eV": -0.91}}, "notes_on_the_results": {"doubts": ["Relaxed again without the guest, the host of the form on the NiSi2 ends in another form, 0.24 eV below the clean parted cell in r²SCAN. The guest's energies there count from that host. If it takes that form only once the guest has gone, they're too high by as much.", "Relaxed again without the guest, the host of the form on the TiN ends in another form, 0.24 eV below the clean parted cell in r²SCAN. The guest's energies there count from that host. If it takes that form only once the guest has gone, they're too high by as much.", "The clean NiSi2 parts more easily within itself, so this isn't where the joint would break, and its own atoms may also gain by staying on the other face.", "So its faces are metastable, and the value of a guest that disturbs them is unsure by up to about 1.4 eV."]}}, "structure": {"about": "The lowest form at the interface, relaxed in r²SCAN, in Å, from the guest outwards. The interface is normal to z.", "cell": [[9.52, 3.298, 0.0], [-7.616, 6.596, 0.0], [-0.098, -0.269, 24.873]], "atoms": "B 0.00 0.00 0.00; N -1.26 0.15 0.78; N 1.32 -0.40 0.67; Ni 0.21 0.22 -1.95; Ti 0.31 0.87 2.15; Si 1.99 -0.91 -1.00; Si 0.34 2.39 -0.93; N 0.52 2.48 0.86; N -0.49 -2.55 1.06; Si -2.87 -0.25 -0.01; Ti 1.19 -2.02 2.03; Ti -1.58 -1.37 2.30; Si 0.21 -2.04 -2.54; Si -1.72 1.15 -2.61; N 0.00 -0.83 3.37; Si -1.86 -3.01 0.08; Si 2.20 1.08 -2.62; N -3.05 -1.84 0.86; Ti -2.52 1.44 2.27; Ti 3.18 0.29 1.96; N -0.94 1.92 3.40; N -2.37 3.11 0.92; N 1.90 1.38 3.29; N 3.57 1.95 0.82; Ni 2.01 -3.17 -1.79; N -3.96 0.89 0.91; Ni -3.63 -0.18 -2.03; N 2.57 -3.13 1.03; Ti 2.18 3.00 1.95; Ti -0.64 3.54 2.15; Si 0.29 0.03 -4.20; Ni -1.50 -3.39 -2.00; Ni -1.51 3.52 -1.93; Ni 2.23 3.23 -2.01; Ni 4.01 -0.06 -1.88; N -2.89 -0.25 3.41; Si 3.92 2.05 -0.94; N 2.78 -1.34 3.31; Si -3.91 2.51 0.08; Ni -3.57 2.23 -1.99; N 4.50 -0.91 0.92; Ti -0.67 -4.20 2.18; Ti -1.28 0.27 4.64; Ti 1.54 -0.29 4.57; Si -3.49 -2.34 -2.55; N -1.96 -3.03 3.43; N 0.89 -3.60 3.37; Ti -4.51 -0.81 2.15; Si 0.40 4.37 -2.67; Ti 4.03 -2.42 2.22; Ti 0.60 2.46 4.62; Ti -0.37 -2.49 4.64; Si 4.06 -2.19 -2.64; N 0.91 4.08 3.37; Ni -1.60 1.11 -5.05; Ni 0.35 -2.18 -5.00; Si -3.49 -0.07 -4.24; Si -1.57 3.31 -4.20; Ni 2.26 1.07 -5.01; Si -1.57 -3.32 -4.23; N -3.85 2.46 3.40; Si 2.22 -3.30 -4.09; Si 2.23 3.29 -4.24; N 4.68 0.86 3.35; Si 4.16 -0.04 -4.14; N 0.31 0.82 5.89; Ti -2.23 3.02 4.62; Ti -3.22 -1.88 4.65; Si 5.68 -1.94 0.00; Si -1.58 -1.12 -5.72; Ti 2.48 -3.04 4.59; Ti 3.45 1.93 4.60; Si -5.46 1.12 -2.55; Si 0.34 2.17 -5.78; Ti -5.53 1.87 2.15; N 1.23 -1.90 5.83; N -1.63 -1.37 5.89; Ti -4.14 0.81 4.64; Si 2.24 -1.11 -5.78; Ti 5.93 -0.23 2.23; Ti 4.39 -0.79 4.59; N -2.59 1.36 5.85; Ni -3.49 -2.28 -5.06; N 3.15 0.32 5.85; N -5.77 0.26 3.36; Ni 0.35 4.37 -5.10; N -0.65 3.52 5.87; Ni 4.12 -2.21 -5.05; N 5.68 -1.91 3.39; N 2.18 3.02 5.93; Si -3.50 2.20 -5.77; Ti 0.01 -0.79 7.13; N -0.69 -4.15 5.90; Si 0.33 -4.38 -5.77; N -7.06 1.45 0.86; N 7.12 -1.27 0.88; Si 4.15 2.19 -5.75; Ni -5.40 1.12 -5.03; Ti -1.04 1.84 7.16; N -4.51 -0.80 5.90; N 4.08 -2.47 5.78; Ti 1.91 1.33 7.19; Si -7.27 1.93 -0.87; Si -1.57 1.11 -7.34; Si 0.36 -2.20 -7.31; Ti 2.91 -1.33 7.00; Ti -2.96 -0.24 7.15; Si 2.26 1.08 -7.33; Ti 0.86 -3.48 7.15; Ti -1.95 -3.09 7.15; N -5.49 1.93 5.86; Ni -1.56 -1.11 -8.04; Ti 0.84 4.10 7.22; N 6.00 -0.27 5.85; Ni 0.36 2.17 -8.13; Si -3.48 -2.24 -7.34; Si 6.04 -1.15 -5.80; Ti -3.95 2.55 7.03; N 1.67 -0.36 8.32; N -1.35 0.17 8.40; Ni 2.26 -1.10 -8.15; Ti -7.04 1.36 4.65; Si 0.35 4.38 -7.38; N 0.55 2.38 8.25; Ti 4.81 0.82 7.16; Si 4.14 -2.21 -7.34; Ti 7.26 -1.35 4.65; N -0.43 -2.38 8.40; Si 0.33 -0.03 -8.87; N -2.36 2.93 8.19; N 2.47 -2.89 8.18; Ni -3.48 2.20 -8.15; Si -5.38 1.11 -7.33; N -3.10 -1.91 8.41; N 3.53 1.93 8.25; Ti -5.74 0.35 7.22; Ti 5.65 -2.04 7.01; Ni 0.34 -4.39 -8.13; Ni 4.15 2.21 -8.11; N -4.16 0.98 8.35; N 4.52 -0.87 8.18; Si -3.44 -0.01 -8.87; Si -1.63 -1.37 9.29; Si -1.57 -3.29 -8.88; Si -1.55 3.26 -8.91; Si 2.25 3.30 -8.90; Si 2.24 -3.30 -8.91; Si 4.16 0.01 -8.90; Si 2.17 -1.66 9.49; Si 0.34 2.06 9.93; Ni 6.05 -1.14 -8.16; Si -3.26 2.06 9.50; Si -1.55 -1.11 -10.39; Ni -1.56 0.79 10.47; Si 0.37 2.17 -10.47; Ni 0.22 -2.51 10.47; Si 2.28 -1.10 -10.48; Si 3.93 1.90 9.93; Ni 2.10 0.80 10.73; N -7.08 1.45 8.25; N 7.11 -1.44 8.35; Si 5.72 -1.21 9.49; Ni 0.34 -0.05 -11.19; Si -3.46 2.21 -10.48; Ni -3.54 -2.40 10.47; Si 0.27 -0.36 11.31; Si 0.34 -4.38 -10.47; Si 4.18 2.21 -10.46; Ni 0.30 4.21 10.71; Ni -3.40 0.00 -11.18; Ni 4.09 -2.47 10.68; Si -1.60 3.06 11.23; Ni -1.57 -3.26 -11.19; Ni -1.53 3.24 -11.24; Si -3.45 -0.24 11.31; Si 2.18 3.03 11.28; Ni 2.23 -3.29 -11.25; Ni 2.27 3.30 -11.24; Si 4.04 -0.27 11.23; Si -1.69 -3.52 11.31; Si 2.21 -3.60 11.22; Ni 4.20 0.03 -11.23; Ni -5.36 0.77 10.70; Si 6.07 -1.12 -10.49; Si 2.24 1.05 -11.94; Si -1.51 1.07 -12.09; Si 0.33 -2.22 -12.10; Si -7.25 1.81 9.93; Si -3.44 -2.16 -12.09; Si 0.33 4.44 -11.96; Si 4.17 -2.20 -11.97; Si -5.29 1.10 -11.96"}, "notes_on_the_results": {"doubts": ["The clean interface is only metastable. "]}, "run_times": ["relaxations with the learned potential PET-MAD, which propose the guest's sites, 3 runs (96 to 192 atoms): 50 to 671 s each on 16 vCPUs (AMD EPYC).", "r²SCAN relaxation, 14 runs (96 to 192 atoms): 63 to 1,303 s each on 8 vCPUs (AMD EPYC, Intel Xeon).", "r²SCAN single point, with a search for lower electronic states, in the DFT code, 2 runs (96 atoms): 375 to 442 s each on 8 vCPUs (AMD EPYC).", "PBEsol stresses of the perfect crystal, for its lattice, in the DFT code (3 atoms): 6 s on 16 vCPUs (AMD EPYC).", "PBEsol single point, with a search for lower electronic states, in the DFT code, 2 runs (96 atoms): 231 to 415 s each on 8 vCPUs (AMD EPYC, Intel Xeon).", "RPBE stresses of the perfect crystal, for its lattice, in the DFT code (3 atoms): 6 s on 16 vCPUs (AMD EPYC).", "RPBE single point, with a search for lower electronic states, in the DFT code, 2 runs (96 atoms): 228 to 277 s each on 8 vCPUs (AMD EPYC).", "r²SCAN single point, with a search for lower electronic states, in the DFT code, 9 runs (192 atoms): 701 to 2,217 s each on 16 vCPUs (AMD EPYC, Intel Xeon).", "PBEsol single point, with a search for lower electronic states, in the DFT code, 3 runs (192 atoms): 480 to 1,146 s each on 16 vCPUs (AMD EPYC, Intel Xeon).", "RPBE single point, with a search for lower electronic states, in the DFT code, 3 runs (192 atoms): 628 to 935 s each on 16 vCPUs (AMD EPYC, Intel Xeon).", "r²SCAN relaxation, 5 runs (192 atoms): 296 to 453 s each on 16 vCPUs (AMD EPYC).", "r²SCAN relaxation, 4 runs (192 atoms): 16 to 20 s each on one H100.", "r²SCAN single point, with a search for lower electronic states, in the DFT code, 4 runs (192 atoms): 73 to 147 s each on one H100.", "PBEsol single point, with a search for lower electronic states, in the DFT code, 4 runs (192 atoms): 36 to 41 s each on one H100.", "RPBE single point, with a search for lower electronic states, in the DFT code, 4 runs (192 atoms): 40 to 52 s each on one H100."]}